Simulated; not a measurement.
{"formula": "Rb2Li2ThSe4", "space_group": "C2/m", "property": "effective masses", "method": {"name": "r²SCAN+rVV10 without spin–orbit coupling or phonons, as the bare bands' conductivity masses, averaged over each edge's carriers at 300 K", "program": "The DFT code and BoltzTraP2 26.3.1", "known_error": "We have no test on the bands of thorium, whose masses depend strongly on the functional."}, "notes": ["A carrier's mass is the harmonic mean over directions.", "The distance to the next band is the least at one k-point, among the states within 0.1 eV of the edge.", "Values are capped at 50 mₑ. A heavier mass is only rough, and the interpolation's noise can make it far too light.", "In reality an actinide's 5f bands are much changed by spin–orbit coupling and by correlation, which are left out, so the figures for any edge that is made of them are only a rough guide.", "Coordinates of k are in the reciprocal axes of the conventional cell.", "The remaining notes are on the crystal's structure and ground state.", "The gap in r²SCAN+rVV10 is typically 20 to 30% too narrow, by our tests."], "caution": "Some of these results are doubtful; see the notes after them.", "structure": {"cell": {"a": 15.662, "b": 4.323, "c": 7.955, "beta": 109.87}, "sites": [["Rb", "4i", 0.1387, 0, 0.5637], ["Li", "4i", 0.3171, 0, 0.0121], ["Th", "2a", 0, 0, 0], ["Se", "4i", 0.1961, 0, 0.1671], ["Se", "4i", 0.4818, 0, 0.2348]], "relaxed_in": "r²SCAN+rVV10", "starting_structure": "a calculated one from the Alexandria database"}, "values": {"electron_mass_mₑ": 0.91, "electron_masses_by_direction_mₑ": {"along b": 0.56, "along c": 0.67, "normal to the bc plane": "over 50"}, "electron_density_of_states_mass_mₑ": 1.8, "effective_density_of_conduction_states_at_300_K_per_cm3": 6.1e+19, "conduction_bottom_at": "zone-boundary point k = (1, 0, 0)", "distance_to_the_next_conduction_band_eV": 0.79, "hole_mass_mₑ": 2.6, "hole_masses_by_direction_mₑ": {"along a": 1.4, "along b": 2.5, "normal to the ab plane": 29}, "hole_density_of_states_mass_mₑ": 6.0, "effective_density_of_valence_states_at_300_K_per_cm3": 3.7e+20, "valence_top_at": "near k = (0.98, 0, −0.22)", "distance_to_the_next_valence_band_eV": 0.01}, "ground_state": {"method": "r²SCAN+rVV10", "program": "dft", "energy_above_hull_meV_per_atom": 0, "magnetic_order": "none"}, "notes_on_the_results": {"notes": ["Electrons, whose edge lies at the zone-boundary point k = (1, 0, 0): 0.56 mₑ along b, 0.67 along c and 59 normal to the bc plane, with a harmonic mean of 0.91. Their density-of-states mass, with all bands and valleys, is 1.82 mₑ. At the edge's own wavevector, the next band lies 0.91 eV higher. Among the states within 0.1 eV of the edge, that vertical distance falls to about 0.79 eV.", "The valence band comes within 0.02 eV of its top at the zone-boundary point k = (1, 0, 0) too.", "With spin–orbit coupling the valence top is at Γ, so the holes' masses may differ from these."]}, "run_times": {"this_property": ["r²SCAN+rVV10 single point with band energies, 5 runs (9 atoms, 36 k-points): from 7 s (bands at 64 k-points) to 16 s (bands at 320 k-points) on 16 vCPUs (AMD EPYC), summing to 56 s.", "r²SCAN+rVV10 single point with band energies (9 atoms, 36 k-points, bands at 1 k-point): 5 s on 4 vCPUs (AMD EPYC).", "BoltzTraP2, band interpolation and Boltzmann transport (9 atoms, 5 bands, 564 irreducible k-points): 8 s on 4 vCPUs (AMD EPYC).", "Together these used 16 vCPU-minutes."]}}